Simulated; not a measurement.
{"formula": "Sr2Ti2O5", "space_group": "P4/mmm", "property": "surface energy and work function", "of": {"face": "(1 0 1)", "termination": "half a plane of Sr, with TiO at 0.83 Å beneath it as cut"}, "method": {"name": "r²SCAN on a slab", "program": "dft", "known_error": "In our r²SCAN tests on four faces of Fe and Ni, work functions were 0.25 to 1.0 eV too low, and Fe's mean surface energy matched measurement; other magnets' are untested."}, "notes": ["The slab was started in the crystal's magnetic order, and no other was tried at the face.", "The surface stress is rough: in our test on one face of a metal, it went from 0.8 to 1.9 N/m with the mesh and the thickness.", "The cut leaves half of one plane on each side, and a face that ends in a whole plane can have very different values.", "The cut breaks 23.8 Sr–O (2.64 to 2.84 Å) and 5.9 Ti–O (1.96 Å) bonds per nm², for the two new faces together.", "The slab's atoms weren't shaken in DFT, so any distortion that orders the orbitals at the face may have been missed. In our tests with a U on six faces whose ions have a choice of orbitals, shaking lowered two surface energies, by 12 and 23%.", "The slab is bare and stoichiometric. A learned potential (PET-OMat) chose its cut and starting positions, from which r²SCAN relaxed it. A reconstruction may have been missed, and no other thickness was tried.", "The remaining notes are on the crystal's structure and ground state.", "Without a U, r²SCAN can turn an insulating oxide or halide with moments into a metal.", "r²SCAN can give a metal moments that are too large, or that the real one lacks, and can choose the wrong order."], "caution": "Some of these results are doubtful; see the notes after them.", "structure": {"cell": {"a": 3.921, "c": 7.63}, "sites": [["Sr", "1a", 0, 0, 0], ["Sr", "1b", 0, 0, 0.5], ["Ti", "2h", 0.5, 0.5, 0.2553], ["O", "1c", 0.5, 0.5, 0], ["O", "4i", 0, 0.5, 0.2689]], "relaxed_in": "r²SCAN", "starting_structure": "a calculated one from the Open Quantum Materials Database", "slab": {"atoms": 54, "thickness_A": 10.5, "surface_cell": {"a": 3.92, "b": 17.16, "gamma": 90.0}}}, "values": {"surface_energy_J_per_m2": 1.14, "work_function_eV": 2.53, "tensile_surface_stress_averaged_over_directions_N_per_m": 0.9, "outer_atoms_move_out_from_slab_middle_A": {"Sr": -0.29}}, "ground_state": {"method": "r²SCAN", "program": "dft", "energy_above_hull_meV_per_atom": 61, "magnetic_order": "antiferromagnetic"}, "notes_on_the_results": {"notes": ["Those differ slightly, which adds to the error of any difference between the runs, and can by itself fail a check.", "In r²SCAN+U (U = 1.4 eV on Ti) the crystal is a metal. Here it's relaxed and cut without the U, which our slabs keep only for closed shells, or for magnets with a clear gap. The slab's d or f electrons may still have settled in other orbitals than the crystal's, which isn't checked directly.", "Another cut of this face gives 1.18 J/m², as the mean of its two sides."]}, "run_times": {"this_property": ["The learned potential PET-OMat, first guess at the structure, which DFT may not use (18 atoms): 10 s on 4 vCPUs (AMD EPYC).", "The learned potential PET-OMat, screening and relaxations of candidate slabs, 4 runs: from 25 s (at most 96 atoms, 1 face) to 4.3 min (at most 96 atoms, 9 faces) on 16 vCPUs, summing to 8.0 min.", "r²SCAN relaxation in a fixed cell, 3 runs (spin-polarised, cell with vacuum): from 6.3 min (54 atoms, 30 k-points, 9 steps) to 7.5 min (36 atoms, 50 k-points, 8 steps) on 16 vCPUs (Intel Xeon), summing to 21 min.", "r²SCAN single point, 6 runs (spin-polarised): from 51 s (18 atoms, 952 k-points) to 9.4 min (54 atoms, 56 k-points, cell with vacuum) on 16 vCPUs, summing to 25 min.", "r²SCAN relaxation in a fixed cell (54 atoms, 30 k-points, spin-polarised, cell with vacuum, 6 steps): 54 min on 16 vCPUs (Intel Xeon).", "r²SCAN single point (54 atoms, 56 k-points, spin-polarised, cell with vacuum): 17 min on 16 vCPUs (Intel Xeon).", "Together these used 33 vCPU-hours.", "These runs were for 4 cuts of its faces together."]}}